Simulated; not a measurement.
{"material": "amorphous SiO₂/largely crystalline HfO₂ with an oxide layer of 50% Ca and 50% Sn", "family": "dipole layers between amorphous silica and largely crystalline hafnia", "design": {"dopant": "Sn", "codopant": "Ca", "share": 50}, "added_cations_1e14_per_cm2": {"Ca": 3.63, "Sn": 3.63}, "method": "Learned potentials made this structure. NEP89 quenched the two films, and PET-MAD relaxed them, and then, with every mass set to 25 u, melted the middle of the stack at 5000 K, held it at 3200 K for 4.5 ps, cooled it to 1400 K in 9 ps and then to 100 K, and relaxed it. r²SCAN at 500 eV (PAW, Γ point, dipole correction) then relaxed it for up to 12 steps, towards 0.12 eV/Å. Atoms tagged 0 stayed where the potentials put them, and those tagged 2 moved as one body. The undoped stacks' and crystalline oxides' values were calculated beforehand in the DFT code, with the same PAW files. A threshold shift is the vacuum step of a blank, which is the same stack with a layer of HfO₂, less this stack's.", "check_against_measurements": "This method missed its check: for six elements, differences between mean shifts were 0.32 V off, where 0.25 was allowed and predicting no change gives 0.44. That supports a large change's direction, and not its size. The other quantities are unchecked. No measured shift was compared for Ca. No measured shift was compared for Sn.", "limits": "There is no silicon channel, gate metal or fixed charge, and the layer was put at the interface by hand. The potentials have no explicit long-range electrostatics. PET-MAD's energies favour large dipoles more than r²SCAN's do, so it probably exaggerates differences between layers. The slab's free faces can set its gap. The melt's height is fixed by an assumed volume for each oxide, which the added thickness mostly repeats.", "note": "This is one small glass. Its step scatters from glass to glass by 0.6 to 1.2 V, depending on the layer, so only the mean of many is a prediction. A state's shares are as the DFT code divides it among the atoms, and another division would give other shares.", "zero_of_the_shifts": "The blank only adds HfO₂ to HfO₂, which should shift nothing, yet its vacuum step lies 0.26 ± 0.05 V from that of the stack with no layer, for an unknown cause. So the zero of these shifts is unsure by about that much, and those from the blank were mostly more negative than the measured ones.", "threshold_shift_of_all_cells_V": {"mean": -0.522, "standard_error": 0.074, "cells": 123, "mean_from_the_stack_with_no_layer": -0.273}, "r2SCAN": {"vacuum_step_hafnia_less_silica_eV": -0.238, "slab_gap_eV": 3.272, "highest_filled_state_shares": {"O": 0.95, "Si": 0.02, "Hf": 0.02, "Ca": 0.01, "Sn": 0.0}, "lowest_empty_state_shares": {"O": 0.6, "Si": 0.03, "Hf": 0.04, "Ca": 0.02, "Sn": 0.31}, "threshold_shift_V": -1.458, "largest_force_left_eV_per_angstrom": 0.117, "dopants": {"Ca": {"effective_coordination_number": 5.27, "oxygen_bond_angstrom": 2.351, "share_of_its_oxygens_on_Si": 0.48, "share_of_its_oxygens_on_Hf": 0.57}, "Sn": {"effective_coordination_number": 4.77, "oxygen_bond_angstrom": 2.01, "share_of_its_oxygens_on_Si": 0.25, "share_of_its_oxygens_on_Hf": 0.62}}, "Si_O_Si_bridges": 41, "oxygens_on_one_Si": 13, "O_O_bonds": 0}, "structure_from_the_learned_potentials": {"cell_angstrom": [10.5, 10.5, 29.0], "elements": "O O O O O Si Si O O O O O O O Si O O Si O O O Si Si Si Si O O Si O O O Si O Si O O O O O O O Si O O O Si O Si O O Si Si O O Si O Si O O Si Si O O O Si O Si O O Si O Si O O O O Hf Hf O Hf Hf O O O O O O O O Hf O O Hf Hf O Hf O Hf Hf O O O Hf O Hf Hf O Hf O Hf O O O O Hf O Hf Hf O Hf O Hf O Hf O O O O O O O O O O O O O O O Hf Hf Hf O O O Ca O Ca O O Sn Ca O O O O O Ca Sn O O Sn Sn O", "tags": "00010000110000011110000101110100111110010010011010111110110100111001111021121221221111122221212221111121122211212212122211121112221211222121211211111111111111111111", "positions_angstrom": [[8.595, 2.858, 5.23], [7.49, 2.323, 7.54], [4.572, 2.184, 7.825], [6.418, 6.332, 13.543], [8.938, 7.068, 8.482], [7.246, 3.088, 6.131], [4.482, 1.883, 6.236], [7.182, 4.684, 6.414], [7.68, 3.037, 11.696], [3.636, 0.661, 9.719], [0.291, 10.341, 7.895], [3.583, 8.041, 5.778], [9.866, 8.601, 6.189], [5.073, 6.066, 6.342], [10.054, 2.414, 5.832], [9.954, 4.435, 11.593], [4.015, 7.257, 13.999], [4.498, 2.027, 9.479], [3.755, 2.995, 10.587], [5.875, 2.416, 5.551], [7.478, 7.368, 6.38], [3.532, 6.531, 6.382], [8.811, 2.454, 8.462], [7.195, 6.461, 14.99], [6.568, 6.095, 6.917], [8.72, 3.745, 9.374], [2.959, 8.781, 10.737], [3.486, 4.505, 11.194], [2.935, 6.519, 7.903], [3.58, 5.283, 9.802], [10.207, 0.818, 5.494], [3.209, 9.513, 6.366], [4.58, 5.189, 12.129], [10.273, 8.565, 11.66], [0.746, 9.126, 12.785], [7.746, 4.648, 17.77], [9.051, 1.159, 9.382], [2.65, 5.409, 5.569], [6.499, 6.269, 8.538], [5.988, 1.852, 10.073], [4.184, 0.282, 5.99], [2.167, 3.931, 6.11], [0.937, 5.49, 9.578], [8.343, 9.506, 8.007], [10.048, 2.59, 7.442], [7.639, 6.826, 9.567], [5.915, 1.533, 12.841], [9.527, 10.202, 8.904], [7.866, 5.696, 10.715], [0.786, 3.398, 5.406], [4.85, 5.93, 13.57], [3.549, 1.475, 15.75], [10.098, 9.33, 10.186], [6.167, 9.157, 12.848], [0.646, 5.461, 11.179], [2.064, 4.099, 7.744], [3.208, 9.661, 9.512], [8.312, 7.553, 15.073], [1.741, 9.798, 5.77], [8.512, 4.215, 10.893], [8.673, 8.107, 7.213], [3.147, 9.31, 7.968], [0.204, 6.966, 11.543], [7.89, 4.914, 14.999], [7.353, 9.114, 11.728], [3.262, 2.797, 5.705], [2.335, 5.307, 8.815], [7.116, 8.162, 10.383], [7.548, 0.191, 11.287], [6.787, 1.616, 11.486], [8.769, 8.587, 12.314], [0.245, 10.005, 6.305], [3.951, 2.673, 23.703], [5.221, 0.726, 18.247], [5.029, 2.752, 20.108], [1.51, 2.672, 23.764], [9.027, 0.843, 19.64], [2.659, 4.422, 23.338], [9.159, 7.921, 21.749], [1.482, 9.634, 17.374], [0.071, 6.171, 22.239], [9.2, 9.677, 23.699], [4.942, 4.551, 17.955], [2.499, 7.84, 17.831], [7.583, 1.063, 14.894], [5.059, 9.528, 20.105], [6.043, 6.498, 16.176], [9.199, 2.676, 23.702], [6.758, 2.674, 23.756], [2.658, 0.922, 23.337], [6.439, 0.924, 21.938], [5.64, 9.342, 16.031], [7.905, 4.423, 23.331], [3.742, 4.384, 19.618], [1.51, 9.67, 23.762], [0.072, 2.673, 22.233], [9.162, 0.93, 21.746], [3.977, 7.766, 16.138], [3.864, 0.838, 19.647], [7.736, 9.734, 19.814], [0.031, 8.101, 18.112], [0.088, 0.994, 18.059], [2.658, 7.92, 23.339], [2.781, 0.738, 17.015], [1.059, 6.296, 18.207], [5.321, 6.174, 22.229], [6.435, 4.424, 21.94], [7.906, 7.923, 23.331], [7.61, 7.891, 18.086], [3.701, 4.217, 16.251], [3.911, 0.924, 21.752], [10.439, 9.982, 15.939], [6.759, 6.174, 23.755], [3.952, 9.676, 23.709], [9.057, 8.006, 19.59], [3.91, 7.928, 21.752], [3.622, 7.943, 19.622], [7.908, 0.924, 23.329], [1.187, 0.923, 21.948], [0.074, 9.671, 22.233], [10.344, 6.238, 19.955], [8.845, 4.391, 19.691], [2.568, 2.747, 15.455], [5.321, 2.673, 22.23], [9.729, 2.752, 15.987], [10.374, 2.67, 20.142], [7.786, 6.126, 19.862], [1.185, 4.424, 21.952], [1.512, 6.171, 23.77], [3.954, 6.174, 23.706], [10.224, 9.698, 20.171], [6.76, 9.674, 23.757], [3.968, 0.471, 14.494], [2.613, 2.458, 19.644], [9.156, 4.43, 21.747], [3.908, 4.428, 21.749], [9.2, 6.173, 23.711], [3.066, 6.042, 16.185], [1.187, 7.918, 21.95], [6.375, 9.588, 18.273], [5.32, 9.675, 22.234], [6.405, 6.232, 18.326], [7.921, 2.618, 19.659], [6.437, 7.925, 21.94], [0.159, 6.029, 16.282], [6.516, 3.185, 14.311], [2.564, 9.805, 19.319], [10.396, 7.998, 14.871], [2.306, 4.224, 17.917], [4.952, 2.345, 16.087], [1.049, 2.704, 18.456], [6.32, 2.625, 18.096], [10.295, 4.333, 18.205], [2.547, 6.133, 19.692], [4.727, 4.627, 14.546], [7.905, 0.605, 17.737], [2.351, 8.877, 15.608], [2.898, 9.167, 13.193], [9.289, 4.629, 16.384], [2.004, 4.802, 11.838], [5.075, 6.157, 20.027], [5.984, 10.446, 14.395], [9.136, 0.893, 16.201], [4.984, 7.911, 18.082]]}, "structure_after_r2SCAN": {"cell_angstrom": [10.5, 10.5, 29.0], "elements": "O O O O O Si Si O O O O O O O Si O O Si O O O Si Si Si Si O O Si O O O Si O Si O O O O O O O Si O O O Si O Si O O Si Si O O Si O Si O O Si Si O O O Si O Si O O Si O Si O O O O Hf Hf O Hf Hf O O O O O O O O Hf O O Hf Hf O Hf O Hf Hf O O O Hf O Hf Hf O Hf O Hf O O O O Hf O Hf Hf O Hf O Hf O Hf O O O O O O O O O O O O O O O Hf Hf Hf O O O Ca O Ca O O Sn Ca O O O O O Ca Sn O O Sn Sn O", "tags": "00010000110000011110000101110100111110010010011010111110110100111001111021121221221111122221212221111121122211212212122211121112221211222121211211111111111111111111", "positions_angstrom": [[8.595, 2.858, 5.23], [7.49, 2.323, 7.54], [4.572, 2.184, 7.825], [6.736, 6.18, 13.253], [8.938, 7.068, 8.482], [7.246, 3.088, 6.131], [4.482, 1.883, 6.236], [7.182, 4.684, 6.414], [7.803, 2.976, 11.7], [4.008, 0.469, 9.749], [0.291, 10.341, 7.895], [3.583, 8.041, 5.778], [9.866, 8.601, 6.189], [5.073, 6.066, 6.342], [10.054, 2.414, 5.832], [10.028, 4.387, 11.588], [4.29, 6.917, 13.846], [4.562, 1.978, 9.467], [3.65, 2.848, 10.518], [5.875, 2.416, 5.551], [7.478, 7.368, 6.38], [3.532, 6.531, 6.382], [8.811, 2.454, 8.462], [7.567, 6.279, 14.684], [6.568, 6.095, 6.917], [8.75, 3.747, 9.368], [3.107, 8.608, 10.676], [3.526, 4.379, 11.13], [2.935, 6.519, 7.903], [3.611, 5.172, 9.745], [10.207, 0.818, 5.494], [3.209, 9.513, 6.366], [4.748, 4.956, 11.965], [10.318, 8.56, 11.627], [0.879, 9.093, 12.673], [8.197, 4.257, 17.401], [9.07, 1.164, 9.377], [2.65, 5.409, 5.569], [6.499, 6.269, 8.538], [6.06, 2.04, 10.051], [4.184, 0.282, 5.99], [2.167, 3.931, 6.11], [0.961, 5.526, 9.596], [8.343, 9.506, 8.007], [10.048, 2.59, 7.442], [7.663, 6.789, 9.551], [6.019, 1.478, 12.794], [9.527, 10.202, 8.904], [7.935, 5.673, 10.696], [0.786, 3.398, 5.406], [5.208, 5.664, 13.363], [3.747, 1.224, 15.486], [10.137, 9.307, 10.142], [6.132, 9.065, 12.65], [0.7, 5.445, 11.199], [2.064, 4.099, 7.744], [3.38, 9.551, 9.511], [8.594, 7.453, 14.804], [1.741, 9.798, 5.77], [8.578, 4.197, 10.897], [8.673, 8.107, 7.213], [3.147, 9.31, 7.968], [0.207, 6.924, 11.599], [8.362, 4.802, 14.624], [7.373, 9.089, 11.616], [3.262, 2.797, 5.705], [2.335, 5.307, 8.815], [7.13, 8.13, 10.3], [7.515, 0.156, 11.123], [6.836, 1.603, 11.422], [8.802, 8.637, 12.22], [0.245, 10.005, 6.305], [4.501, 2.232, 23.327], [5.655, 0.312, 17.862], [5.562, 2.322, 19.727], [2.059, 2.232, 23.388], [9.497, 0.414, 19.283], [3.209, 3.981, 22.962], [9.709, 7.481, 21.373], [1.767, 9.267, 17.17], [0.62, 5.73, 21.863], [9.75, 9.236, 23.323], [5.414, 4.134, 17.589], [2.907, 7.53, 17.587], [7.85, 0.559, 14.528], [5.563, 9.132, 19.747], [6.428, 6.191, 15.877], [9.749, 2.235, 23.326], [7.308, 2.233, 23.38], [3.208, 0.481, 22.961], [6.989, 0.484, 21.562], [5.836, 9.024, 15.754], [8.455, 3.983, 22.954], [4.244, 3.968, 19.289], [2.059, 9.229, 23.386], [0.622, 2.233, 21.857], [9.711, 0.489, 21.37], [4.348, 7.47, 15.908], [4.356, 0.46, 19.308], [8.242, 9.296, 19.465], [0.44, 7.66, 17.619], [0.438, 0.619, 17.692], [3.208, 7.48, 22.963], [2.978, 0.622, 16.832], [1.67, 5.849, 17.722], [5.87, 5.733, 21.853], [6.984, 3.984, 21.563], [8.455, 7.482, 22.955], [8.049, 7.482, 17.747], [4.133, 3.918, 15.953], [4.461, 0.484, 21.376], [10.822, 9.672, 15.606], [7.308, 5.734, 23.379], [4.502, 9.236, 23.333], [9.55, 7.546, 19.192], [4.46, 7.487, 21.376], [4.076, 7.571, 19.313], [8.458, 0.484, 22.953], [1.737, 0.482, 21.572], [0.624, 9.231, 21.856], [10.893, 5.739, 19.464], [9.411, 3.957, 19.292], [2.87, 2.549, 15.144], [5.871, 2.233, 21.854], [9.477, 2.394, 15.334], [10.914, 2.261, 19.774], [8.331, 5.7, 19.49], [1.735, 3.984, 21.576], [2.061, 5.73, 23.394], [4.504, 5.733, 23.33], [10.763, 9.252, 19.735], [7.309, 9.234, 23.381], [4.038, 0.166, 14.267], [3.114, 2.073, 19.385], [9.706, 3.989, 21.371], [4.457, 3.987, 21.373], [9.75, 5.732, 23.334], [3.359, 5.697, 16.068], [1.737, 7.477, 21.574], [6.815, 9.175, 17.976], [5.87, 9.234, 21.857], [6.88, 5.815, 18.002], [8.445, 2.201, 19.284], [6.986, 7.484, 21.564], [0.595, 5.588, 15.88], [7.171, 2.879, 14.196], [3.037, 9.452, 19.009], [10.71, 7.624, 14.728], [2.771, 3.806, 17.656], [5.245, 1.918, 15.756], [1.604, 2.2, 18.109], [6.803, 2.201, 17.765], [10.735, 3.693, 17.678], [3.095, 5.734, 19.307], [5.222, 4.346, 14.323], [8.291, 0.187, 17.385], [2.683, 8.574, 15.422], [3.068, 8.9, 13.052], [9.695, 4.229, 15.998], [2.085, 4.792, 11.818], [5.617, 5.696, 19.689], [6.055, 10.298, 14.235], [9.418, 0.472, 15.791], [5.419, 7.489, 17.794]]}, "run_times": ["melt and quench of 2 cells with the learned potential PET-MAD, 64 runs (164 atoms): 2,916 to 5,098 s each on 4 vCPUs (AMD EPYC, Intel Xeon).", "r²SCAN relaxation, 128 runs (164 atoms): 119 to 1,020 s each on 16 vCPUs (AMD EPYC, Intel Xeon).", "HSE06 single point, 2 runs (164 atoms): 821 to 843 s each on 16 vCPUs (Intel Xeon)."]}